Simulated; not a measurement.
{"formula": "Hf3Au5", "space_group": "P4/mmm", "property": "orbital make-up of the electronic states", "method": {"name": "r²SCAN, with Löwdin's projections of the states", "program": "our DFT code", "known_error": "In our tests on 61 crystals, our DFT code and VASP agreed within 0.05 eV on a centre and 1 point on a share nine times in ten, but another choice of orbitals often changes a share by 10 to 60% of itself, and typically moves a centre by 0.1 eV, or by 0.3 for an early metal's d and 0.7 for a metal's p."}, "notes": ["Our DFT code projects the states on free atoms' orbitals, made orthogonal by Löwdin's method, and our own script averages over energy, so counts and shares are approximate.", "A shell's centre is the mean energy of the middle 80% of its filled states, over all its element's atoms, and its marks are the means around their 10% and 90% points. Its count includes its share of the bonds, so a formally empty shell has one too.", "Energies are from the Fermi level, and states are counted down to −12 eV, or −17 for Hf 5d. A shell may have gaps between its marks, so its centre is a mean and needn't be a level. Weight in a distant band can pull a mark far out, and the centre too.", "Densities of states are of both spins, and are converged to about 5%, except beside narrow peaks and in dips. Those at the Fermi level are averaged over about 0.1 eV, so beside a steep edge they take in its tail.", "The rest of the states lies in shells that aren't named, such as most elements' outer s, or in no orbital, as between the atoms. Most metals' empty p shells aren't projected on, so their neighbours' counts and shares take in part of that weight.", "These states are calculated without spin–orbit coupling, which would split Au 5d and Hf 5d."], "caution": "The crystal's structure or ground state is in some doubt; see the notes after the results.", "values": {"filled_shells": {"Hf 5d": {"electrons_per_atom": 3.1, "centre_eV": -3.17, "lower_mark_eV": -6.9, "upper_mark_eV": -0.4}, "Au 5d": {"electrons_per_atom": 9.5, "centre_eV": -5.62, "lower_mark_eV": -7.1, "upper_mark_eV": -4.1}}, "states_at_the_fermi_level_per_eV_per_atom": 0.45, "mean_states_per_eV_per_atom_in_ranges_from_the_fermi_level": {"−1.5 to 0 eV": 0.42, "−0.3 to 0 eV": 0.48, "0 to 0.3 eV": null, "0 to 1.5 eV": 0.72}, "shares_at_the_fermi_level_percent": {"Hf 5d": 76, "Au 5d": 11, "the rest": 13}, "states_at_the_fermi_level_per_eV_per_atom_of_its_element": {"Hf 5d": 0.92, "Au 5d": 0.078}}, "structure": {"cell": {"a": 3.524, "c": 12.004}, "sites": [["Hf", "1a", 0, 0, 0], ["Hf", "2h", 0.5, 0.5, 0.3647], ["Au", "1b", 0, 0, 0.5], ["Au", "2g", 0, 0, 0.2451], ["Au", "2h", 0.5, 0.5, 0.121]], "relaxed_in": "r²SCAN", "starting_structure": "a calculated one from the Alexandria database"}, "ground_state": {"method": "r²SCAN", "program": "our DFT code", "energy_above_hull_meV_per_atom": 35, "magnetic_order": "ferromagnetic", "kind_of_order_is_decided_in_this_method": false}, "notes_on_the_results": {"notes": ["No value is given for the mean density of states from 0 to 0.3 eV, since the k-mesh may be too coarse for it.", "Within 1.5 eV of the Fermi level the density of states, per eV and atom and averaged over about 0.1 eV, is highest (1.01) at +1.15 eV. Within 1.5 eV of the Fermi level it is lowest (0.35) at −0.45 eV.", "The remaining notes are on the crystal's structure and ground state.", "The magnetic order is undecided, since the lowest states are too close to rank with confidence. DFT often gives a metal weak moments that the real one lacks, so this one's may not be real.", "The moments vanish in a run with spin–orbit coupling, so the magnetic order that is given may exist only without it.", "The run with spin–orbit coupling was repeated from larger moments and by direct minimisation, which found no state that keeps the moments. No other order of spins was started."]}, "run_times": {"this_property": ["Our DFT code, r²SCAN single point with density of states, 3 runs (8 atoms, 2,166-point k-mesh for the density of states, spin-polarised): from 53 s (300 k-points) to 2.6 min (1,125 k-points) on 16 vCPUs (AMD EPYC), summing to 5.3 min."]}}